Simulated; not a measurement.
{"formula": "NiPdNbTe3", "space_group": "P2_1/m", "property": "electric field gradients and quadrupole couplings", "method": {"name": "r²SCAN+rVV10", "program": "our DFT code", "known_error": "In our tests on 74 crystals, 83 quadrupole couplings of various elements lay typically 10% from the measured ones, and within 25% four times in five, though small ones can be far off."}, "notes": ["The gradients are for atoms at rest. Vzz is the tensor's principal value of largest size. A coupling is the size of eQVzz/h, for the isotope's tabulated quadrupole moment Q (Stone, IAEA, INDC(NDS)-0833, 2021). A site's number counts its element's sites in the structure's order.", "Spin–orbit coupling is left out, which can move the gradients at and beside Te. In our tests it moved some heavy elements' by next to nothing, and Bi's in Bi₂Se₃ by over half.", "The gradient at Pd is what is left of large parts that cancel. In our repeats of gradients over 0.3 × 10²¹ V/m² that passed our other checks, our DFT code's and VASP's sizes differed by over a quarter at 3 of 36 sites of Pd and 12 of 55 of Pt.", "The gradient at Ni is less sure than the known error says. In our repeats of gradients over 0.3 × 10²¹ V/m² that passed our other checks, our DFT code's and VASP's sizes differed by over a quarter at 17 of 48 sites of Ni and 12 of 44 of Ir, against 4% of all others."], "caution": "Some of these results are doubtful; see the notes after them.", "structure": {"cell": {"a": 7.608, "b": 3.78, "c": 10.37, "beta": 106.36}, "sites": [["Ni", "2e", 0.0446, 0.25, 0.4356], ["Pd", "2e", 0.6089, 0.25, 0.0911], ["Nb", "2e", 0.1997, 0.25, 0.6972], ["Te", "2e", 0.5683, 0.25, 0.8188], ["Te", "2e", 0.7283, 0.25, 0.4962], ["Te", "2e", 0.9733, 0.25, 0.179]], "relaxed_in": "r²SCAN+rVV10", "starting_structure": "a calculated one from the Open Quantum Materials Database"}, "values": {"sites": {"Ni": {"Vzz_1e21_V_per_m2": 3.0, "asymmetry": 0.14, "isotope": "61Ni", "quadrupole_coupling_size_MHz": 11.8, "highest_NQR_line_MHz": 5.9}, "Pd": {"Vzz_1e21_V_per_m2": -4.81, "asymmetry": 0.61, "isotope": "105Pd", "quadrupole_coupling_size_MHz": 76.7, "highest_NQR_line_MHz": 21.7}, "Nb": {"Vzz_1e21_V_per_m2": -3.47, "asymmetry": 0.56, "Vzz_axis": "at 28° to its shortest bond (to Ni)", "isotope": "93Nb", "quadrupole_coupling_size_MHz": 26.8, "highest_NQR_line_MHz": 4.36}, "Te1": {"Vzz_1e21_V_per_m2": -29.8, "asymmetry": 0.62}, "Te2": {"Vzz_1e21_V_per_m2": -18.3, "asymmetry": 0.17}, "Te3": {"Vzz_1e21_V_per_m2": 15.3, "asymmetry": 0.69}}}, "ground_state": {"method": "r²SCAN+rVV10", "program": "our DFT code", "energy_above_hull_meV_per_atom": 0, "magnetic_order": "none"}, "notes_on_the_results": {"notes": ["By Löwdin's projections, Nb's d orbitals hold 4.33 electrons, and dxy + dx²−y² − (dxz + dyz)/2 − dz² is −0.05, with z along the axis of Vzz. These counts move charge from anions to cations, so they compare only between sites with like neighbours, and to about 0.03 electron. A positive imbalance makes Vzz more positive, but uneven p orbitals, which aren't counted, often outweigh it.", "At Ni, Pd, Te1, Te2 and Te3, a coarser mesh of k-points may change the gradient by up to a quarter, or by 0.04 × 10²¹ V/m² where it is small."]}, "run_times": {"this_property": ["Our DFT code, r²SCAN+rVV10 single point with electric field gradients, 2 runs (12 atoms): 17 s (330 k-points) and 36 s (630 k-points) on 16 vCPUs (AMD EPYC).", "Our DFT code, r²SCAN+rVV10 single point (12 atoms, 330 k-points): 28 s on 16 vCPUs (AMD EPYC).", "Together these used 22 vCPU-minutes."]}}